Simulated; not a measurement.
{"formula": "La2MnIr4As3", "space_group": "P-4m2", "property": "relaxed structure and formation energy", "method": {"name": "r²SCAN", "program": "our DFT code", "known_error": "On magnetic metals in our tests, it missed measured formation enthalpies by 0.08 eV per atom and volumes by 2% on average. Its competing phases and elements may have used any of our builds. Put on one zero, their energies agreed within 0.13 meV per atom in nine of ten, but about one magnetic run in fifty ended in another state."}, "notes": ["A learned potential took the relaxation's first steps, and DFT finished it. No distortion of lower symmetry was looked for, except any that an order of spins or orbitals brings, so the crystal may be unstable against one.", "The values with spin–orbit coupling rest on a further run, with no atom moved and the spins started along c. All the others leave it out. In our tests on six compounds, our DFT code and VASP differed by 0.01 eV per atom on average in the coupling's effect on the formation energy.", "The hull is built from a list of measured and predicted phases of these elements, in the same method. Most of those were relaxed by a learned potential and then loosely by DFT, which in a few left the potential's cell as it was.", "In our tests the cohesive energies of 22 transition metals missed by 0.4 eV per atom on average, and a compound carries its elements' errors in proportion.", "The states at the Fermi level are averaged over about 0.1 eV.", "A label such as Ir1 counts that element's sites, in the structure's order.", "Our list of phases has no other structure of this formula, so none was compared.", "r²SCAN can give a metal moments that are too large, or that the real one lacks, and can choose the wrong order."], "structure": {"cell": {"a": 4.23, "c": 10.332}, "sites": [["La", "2g", 0, 0.5, 0.2482], ["Mn", "1a", 0, 0, 0], ["Ir", "1c", 0.5, 0.5, 0.5], ["Ir", "1d", 0, 0, 0.5], ["Ir", "2g", 0, 0.5, 0.8726], ["As", "1b", 0.5, 0.5, 0], ["As", "2g", 0, 0.5, 0.6368]], "relaxed_in": "r²SCAN", "before_relaxation": {"source": "a calculated one from the Alexandria database", "space_group": "P-4m2", "cell": {"a": 4.23, "c": 10.489}, "sites": [["La", "2g", 0, 0.5, 0.2464], ["Mn", "1a", 0, 0, 0], ["Ir", "1c", 0.5, 0.5, 0.5], ["Ir", "1d", 0, 0, 0.5], ["Ir", "2g", 0, 0.5, 0.869], ["As", "1b", 0.5, 0.5, 0], ["As", "2g", 0, 0.5, 0.6364]]}}, "values": {"formation_energy_eV_per_atom": -0.859, "energy_above_hull_meV_per_atom": 62, "cohesive_energy_eV_per_atom": 5.68, "band_gap_eV": 0.0, "states_at_fermi_level_per_eV_per_atom": 0.45, "unenhanced_sommerfeld_coefficient_mJ_per_K2_per_mol_of_atoms": 1.06, "density_g_per_cm3": 11.91, "volume_Å3_per_atom": 18.49, "magnetic_order": "antiferromagnetic", "kind_of_order_is_decided_in_this_method": true, "net_moment_μB_per_formula_unit": 0.0, "formation_energy_with_spin_orbit_eV_per_atom": -0.844, "band_gap_with_spin_orbit_eV": 0.0, "states_at_fermi_level_with_spin_orbit_per_eV_per_atom": 0.48, "dimensions_of_bonding": 3, "is_polar": false, "nearest_neighbours_Å": {"Ir–As": 2.44, "Mn–Ir": 2.49, "La–As": 3.22}, "neighbours": {"La": "6 As (4 at 3.22 and 2 at 3.32 Å), 8 Ir (4 at 3.24 and 4 at 3.35 Å) and 2 Mn at 3.32 Å [LaAs₆ trigonal prism; 1 more As at 4.01 Å]", "Mn": "4 Ir at 2.49 Å, 4 As at 2.99 Å and 4 La at 3.32 Å", "Ir1 and Ir2": "4 As at 2.54 Å, 4 Ir at 2.99 Å and 4 La at 3.35 Å [IrAs₄ tetrahedron]", "Ir3": "3 As (1 at 2.44 and 2 at 2.49 Å), 2 Mn at 2.49 Å and 4 La at 3.24 Å", "As1": "4 Ir at 2.49 Å, 4 Mn at 2.99 Å and 4 La at 3.32 Å", "As2": "5 Ir (1 at 2.44 and 4 at 2.54 Å) and 4 La at 3.22 Å"}, "lowest_mixture_of_other_formulas": [{"formula": "LaAs", "space_group": "Fm-3m", "share_of_atoms": 0.4, "formation_energy_eV_per_atom": -1.838, "structure_is_from": "the Materials Project"}, {"formula": "MnIr7", "space_group": "Fm-3m", "share_of_atoms": 0.333, "formation_energy_eV_per_atom": -0.144, "structure_is_from": "Alexandria"}, {"formula": "IrAs2", "space_group": "P2_1/c", "share_of_atoms": 0.15, "formation_energy_eV_per_atom": -0.555, "structure_is_from": "the Materials Project"}, {"formula": "MnIr", "space_group": "P4/mmm", "share_of_atoms": 0.117, "formation_energy_eV_per_atom": -0.471, "structure_is_by_analogy": true}], "energy_above_that_mixture_meV_per_atom": 62}, "notes_on_the_results": {"notes": ["Through its 6 As, La shares faces with 2 La, edges with 2 La, 2 Mn and 9 Ir, and corners with 8 La (La–As–La 127 to 137°), 4 Mn and 10 Ir. Through its 4 As, Mn shares edges with 4 La, 4 Mn and 4 Ir, and corners with 8 La, 4 Mn (Mn–As–Mn 180°) and 8 Ir. Through their 4 As, Ir1 and Ir2 each share edges with 4 La and 4 Ir, and corners with 8 La and 8 Ir (Ir–As–Ir 113 to 124°). Through its 3 As, Ir3 shares edges with 5 La and 2 Mn, and corners with 2 La, 4 Mn and 10 Ir (Ir–As–Ir 106 to 124°).", "The formation energy is relative to double hcp La, antiferromagnetic δ-Mn (lower in r²SCAN than its usual form), fcc Ir and black As (not its usual form)."]}, "run_times": {"relaxation_and_ground_state": ["The learned potential PET-OMat, first guess at the structure, which DFT may not use (10 atoms): 11 s on 4 vCPUs (AMD EPYC).", "Our DFT code, r²SCAN single point, 6 runs (10 atoms, spin-polarised): from 18 s (64 k-points) to 37 s (432 k-points, light settings) on 4 vCPUs (AMD EPYC), summing to 2.5 min.", "Our DFT code, r²SCAN single point, 10 runs (spin-polarised): from 11 s (20 atoms, 108 k-points, light settings) to 98 s (40 atoms, 108 k-points, light settings) on 16 vCPUs, summing to 6.6 min.", "Our DFT code, r²SCAN relaxation, 4 runs (spin-polarised): from 20 s (10 atoms, 196 k-points, 6 steps) to 3.1 min (40 atoms, 49 k-points, 7 steps) on 16 vCPUs, summing to 5.0 min.", "Our DFT code, r²SCAN single point with band energies (20 atoms, 288 k-points, bands at 72 k-points, spin-polarised): 98 s on 16 vCPUs (AMD EPYC).", "Our DFT code, r²SCAN single point with density of states (20 atoms, 75 k-points, 600-point k-mesh for the density of states, spin-polarised): 35 s on 16 vCPUs (AMD EPYC).", "Our DFT code, r²SCAN+SOC single point with density of states (20 atoms, 75 k-points, 600-point k-mesh for the density of states): 98 s on 16 vCPUs (AMD EPYC).", "Together these used 4.3 vCPU-hours."]}}